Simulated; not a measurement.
{"formula": "BaSrGeO4", "space_group": "P2_1/m", "property": "electric field gradients and quadrupole couplings", "method": {"name": "r²SCAN", "program": "dft", "known_error": "In our tests on 74 crystals, 83 quadrupole couplings of various elements lay typically 10% from the measured ones, and within 25% four times in five, though small ones can be far off."}, "notes": ["The gradients are for atoms at rest. Vzz is the tensor's principal value of largest size. A coupling is the size of eQVzz/h, for the isotope's tabulated quadrupole moment Q (Stone, IAEA, INDC(NDS)-0833, 2021). A site's number counts its element's sites in the structure's order.", "The remaining notes are on the crystal's structure and ground state.", "The gap in r²SCAN is typically 20 to 30% too narrow, by our tests."], "caution": "The crystal's structure or ground state is in some doubt; see the notes after the results.", "structure": {"cell": {"a": 5.833, "b": 5.937, "c": 7.264, "beta": 109}, "sites": [["Ba", "2e", 0.203, 0.25, 0.427], ["Sr", "2e", 0.3057, 0.25, 0.9656], ["Ge", "2e", 0.7445, 0.25, 0.8094], ["O", "2e", 0.9167, 0.25, 0.0578], ["O", "2e", 0.9354, 0.25, 0.6645], ["O", "4f", 0.4571, 0.5188, 0.2414]], "relaxed_in": "r²SCAN", "starting_structure": "a calculated one from the Alexandria database"}, "values": {"sites": {"Ba": {"Vzz_1e21_V_per_m2": -9.41, "asymmetry": 0.32, "isotope": "137Ba", "quadrupole_coupling_size_MHz": 53.7, "highest_NQR_line_MHz": 27.3}, "Sr": {"Vzz_1e21_V_per_m2": -6.33, "asymmetry": 0.39, "isotope": "87Sr", "quadrupole_coupling_size_MHz": 46.6, "highest_NQR_line_MHz": 7.68}, "Ge": {"Vzz_1e21_V_per_m2": 2.13, "asymmetry": 0.67, "isotope": "73Ge", "quadrupole_coupling_size_MHz": 10.1, "highest_NQR_line_MHz": 1.62}, "O1": {"Vzz_1e21_V_per_m2": 7.93, "asymmetry": 0.03, "Vzz_axis": "towards a neighbouring Ge", "isotope": "17O", "quadrupole_coupling_size_MHz": 4.91, "highest_NQR_line_MHz": 1.47}, "O2": {"Vzz_1e21_V_per_m2": 8.19, "asymmetry": 0.24, "Vzz_axis": "towards a neighbouring Ge", "isotope": "17O", "quadrupole_coupling_size_MHz": 5.07, "highest_NQR_line_MHz": 1.5}, "O3": {"Vzz_1e21_V_per_m2": 7.58, "asymmetry": 0.18, "Vzz_axis": "towards a neighbouring Ge", "isotope": "17O", "quadrupole_coupling_size_MHz": 4.69, "highest_NQR_line_MHz": 1.4}}}, "ground_state": {"method": "r²SCAN", "program": "dft", "energy_above_hull_meV_per_atom": 62, "magnetic_order": "none"}, "notes_on_the_results": {"notes": ["By Löwdin's projections, O1's p orbital along the axis of Vzz holds 1.54 electrons, and the two across it 1.75 each on average; O2's p orbital along the axis of Vzz holds 1.54 electrons, and the two across it 1.75 each on average; O3's p orbital along the axis of Vzz holds 1.55 electrons, and the two across it 1.74 each on average. These counts move charge from anions to cations, so they compare only between sites with like neighbours, and to about 0.03 electron. In our tests such counts followed large changes of a gradient, but not always those of about 10%.", "The remaining notes are on the crystal's structure and ground state.", "The crystal lies 62 meV per atom above another structure of this formula, one built by analogy with a form of SrPbGeO₄, in space group P2_12_12_1."]}, "run_times": {"this_property": ["r²SCAN single point with electric field gradients (14 atoms, 160 k-points): 17 s on 4 vCPUs (AMD EPYC).", "r²SCAN single point (14 atoms, 160 k-points): 28 s on 4 vCPUs (AMD EPYC).", "Together these used 3.0 vCPU-minutes."]}}